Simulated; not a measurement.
{"formula": "Ba2MgPt4Sb3", "space_group": "P-4m2", "property": "plasma frequency and Fermi velocity", "method": {"name": "r²SCAN", "program": "The DFT code and BoltzTraP2 26.3.1", "known_error": "In our tests on 28 metals, its plasma frequencies missed the measured ones by 13% in the median and were mostly too high, most of all in the magnets Fe and FeSn, at 1.7 and 2.6 times the measured."}, "notes": ["BoltzTraP2 interpolated the bands from 228 irreducible k-points. The sums over the Fermi surface are at 300 K, without spin–orbit coupling. The plasma frequency is Drude's, unscreened. All electrons are taken to have one mean free path λ, which isn't calculated. Correlations that make electrons heavier are left out."], "values": {"plasma_frequency_eV": 4.04, "rms_fermi_velocity_1e5_m_per_s": 5.85, "resistivity_times_mean_free_path_1e-16_ohm_m2": 19.3, "lowest_plasma_frequency_eV": 3.5, "highest_plasma_frequency_eV": 4.28, "resistivity_times_mean_free_path_along_best_axis_1e-16_ohm_m2": 15.8, "resistivity_times_mean_free_path_along_worst_axis_1e-16_ohm_m2": 33.8}, "structure": {"cell": {"a": 4.71, "c": 10.722}, "sites": [["Ba", "2g", 0, 0.5, 0.2547], ["Mg", "1a", 0, 0, 0], ["Pt", "1c", 0.5, 0.5, 0.5], ["Pt", "1d", 0, 0, 0.5], ["Pt", "2g", 0, 0.5, 0.877], ["Sb", "1b", 0.5, 0.5, 0], ["Sb", "2g", 0, 0.5, 0.6244]], "relaxed_in": "r²SCAN", "starting_structure": "a calculated one from the Alexandria database"}, "ground_state": {"method": "r²SCAN", "program": "dft", "energy_above_hull_meV_per_atom": 37, "magnetic_order": "none"}, "notes_on_the_results": {"notes": ["The plasma frequency is 4.28 eV in the ab plane and 3.50 along c, with a root mean square of 4.04. On their own k-mesh, these sums have 0.43 states per eV and atom at the Fermi level.", "The resistivity times λ is 15.8 × 10⁻¹⁶ Ω m² in the ab plane and 33.8 along c, with a harmonic mean of 19.3."]}, "run_times": {"this_property": ["r²SCAN single point with band energies (10 atoms, 196 k-points, bands at 40 k-points): 31 s on 4 vCPUs (AMD EPYC).", "r²SCAN single point with band energies, 4 runs (10 atoms, 196 k-points): from 17 s (bands at 98 k-points) to 44 s (bands at 320 k-points) on 16 vCPUs (AMD EPYC), summing to 2.0 min.", "BoltzTraP2, band interpolation and Boltzmann transport, 3 runs (10 atoms, 5 bands): from 5 s (40 irreducible k-points) to 5 s (228 irreducible k-points) on 4 vCPUs (Intel Xeon), summing to 15 s.", "Together these used 35 vCPU-minutes."]}}